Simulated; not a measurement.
{"formula": "CuMg3O4", "space_group": "Pm-3m", "property": "electronic permittivity and Born charges", "method": {"name": "HSE06 perturbation theory, with the ions held, on the structure from r²SCAN, in its magnetic order and averaged over that order's domains", "program": "dft", "known_error": "In our tests of HSE06 on 15 magnetic insulators, beside four in which it gave no value or didn't finish, the electronic permittivity was typically 6% from the measured one, and no crystal's mean error was much over 10%, except in two compounds of Eu, whose values were 20 and 51% too high."}, "notes": ["HSE06, or a U, can also open a gap in a crystal that is really a metal, and an insulator's response then doesn't apply to it.", "The indices and the reflectance, at normal incidence, hold well below the gap and above the vibrations, and the polarisability is by Clausius and Mossotti's relation.", "Tensors have x along a and y in the plane of a and b, and a Born tensor is that of the atom at its site's listed position, with a row for each direction of the field. An element's sites are numbered in the structure's order.", "The structure's stability wasn't tested in HSE06.", "The remaining notes are on the crystal's structure and ground state.", "Without a U, r²SCAN can turn an insulating oxide or halide with moments into a metal.", "r²SCAN can give a metal moments that are too large, or that the real one lacks, and can choose the wrong order."], "caution": "Some of these results are doubtful; see the notes after them.", "structure": {"cell": {"a": 4.199}, "sites": [["Cu", "1a", 0, 0, 0], ["Mg", "3c", 0, 0.5, 0.5], ["O", "1b", 0.5, 0.5, 0.5], ["O", "3d", 0.5, 0, 0]], "relaxed_in": "r²SCAN", "starting_structure": "a calculated one from the Materials Project"}, "values": {"electronic_permittivity": 3.98, "refractive_index": 1.99, "principal_refractive_indices": [1.995, 1.995, 1.995], "birefringence": 0.0, "reflectance_below_the_gap": 0.11, "electronic_polarisability_Å3_per_formula_unit": 8.81, "electronic_permittivity_tensor": [[3.98, 0, 0], [0, 3.98, 0], [0, 0, 3.98]], "born_charges_e": [{"site": "Cu", "mean": 2.31}, {"site": "Mg", "mean": 2.01, "tensor": [[1.99, 0, 0], [0, 2.02, 0], [0, 0, 2.02]]}, {"site": "O1", "mean": -1.97}, {"site": "O2", "mean": -2.12, "tensor": [[-2.68, 0, 0], [0, -1.85, 0], [0, 0, -1.85]]}]}, "ground_state": {"method": "r²SCAN", "program": "dft", "energy_above_hull_meV_per_atom": 30, "magnetic_order": "antiferromagnetic"}, "notes_on_the_results": {"notes": ["The crystal has no gap in r²SCAN, and a separate run found one of 0.66 eV in HSE06.", "Where the gap without exact exchange is narrow or closed, as it is here, HSE06's electronic permittivity can be far off.", "The remaining notes are on the crystal's structure and ground state.", "In its magnetic order, a distortion strains the crystal by up to 0.3%, which is averaged out in the structure that is given."]}, "run_times": {"this_property": ["HSE06 single point (16 atoms, 75 k-points, spin-polarised): 26 s on 16 vCPUs (AMD EPYC).", "HSE06 DFPT permittivity and Born charges with their ground state (16 atoms, 75 k-points, spin-polarised): 5.5 min on 32 vCPUs (AMD EPYC).", "Together these used 3.1 vCPU-hours."]}}